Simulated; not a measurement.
{"formula": "Sr2NiIn2", "space_group": "C2/m", "property": "optical response and colour of a metal", "method": {"name": "r²SCAN", "program": "dft", "known_error": "In our tests on 21 metals, its reflectance near 633 nm missed the measured one by 4 percentage points in the median, but by 19 to 28 in copper, TiN and AuAl₂, and in an earlier test by 38 in VN."}, "notes": ["The spectrum is that of independent particles, without local fields or spin–orbit coupling. The free electrons' damping isn't calculated, but taken as 0.1 eV. The transitions between bands are smeared by 0.1 eV, and their lifetimes, which would smooth peaks and dips, are left out.", "A reflectance is a flat surface's at normal incidence, and the colour is that of its mirror reflection in daylight. They and ε are means over polarisations. The film is free-standing and has that mean ε, and the sunlight is AM1.5G. The sphere is far smaller than the wavelength, and a value for a range is a mean over photon energy.", "The lowest plasmon is taken as the first energy at which ε₁ rises through zero with an ε₂ under 2, or under 5 if that zero is sharp. The strongest peak of energy loss can lie far higher. Over 8 eV ε₁ often grazes zero, so the plasmon can be many eV wide, and another zero could have counted. Its energy hasn't been tested against measurement."], "values": {"unscreened_plasma_energy_of_free_electrons_eV": 3.19, "least_unscreened_plasma_energy_over_polarisations_eV": 1.77, "polarisation_of_plasmon_and_onset": "in the direction in which the crystal conducts best", "lowest_plasmon_eV": 10.54, "interband_onset_eV": null, "reflectance_percent": {"450 nm": 51, "550 nm": 55, "633 nm": 59, "650 nm": 60}, "permittivity_at_633_nm": {"ε1": -6.4, "ε2": 13}, "interband_ε2": {"0.5 eV": 67, "0.75 eV": 40, "1 eV": 24, "1.25 eV": 18, "1.5 eV": 19, "2 eV": 12, "3 eV": 6.7, "5 eV": 4.0}, "plasmonic_quality_−ε1/ε2_at_633_nm": 0.49, "colour_CIELAB": {"L*": 79, "a*": 0, "b*": 5, "C*": 5}, "sunlight_absorbed_by_an_opaque_piece_percent": 40, "daylight_through_a_10_nm_film_percent": 37, "width_of_hyperbolic_range_eV": 0.0, "absorption_of_a_small_sphere_in_water_um2_per_um3": {"400 to 700 nm": 29, "700 to 1350 nm": 6.3}, "mean_interband_ε2_from_800_to_2500_nm": 30}, "structure": {"cell": {"a": 12.153, "b": 4.341, "c": 12.003, "beta": 115.13}, "sites": [["Sr", "4i", 0.0091, 0, 0.16], ["Sr", "4i", 0.1941, 0, 0.6202], ["Ni", "4i", 0.3095, 0, 0.1709], ["In", "4i", 0.3042, 0, 0.9395], ["In", "4i", 0.4838, 0, 0.6218]], "relaxed_in": "r²SCAN", "starting_structure": "a calculated one from the Alexandria database"}, "ground_state": {"method": "r²SCAN", "program": "dft", "energy_above_hull_meV_per_atom": 81, "magnetic_order": "none"}, "notes_on_the_results": {"notes": ["The free electrons' plasma energy is 3.19 eV (4.6 along b, 2.6 at 41° from c and 1.8 at 16° from a). The plasmon is given for light polarised in the direction in which the crystal conducts best. That polarisation's ε₁ first rises through zero at 5.09 eV, but with an ε₂ of 3.4 that is too damped to count as a plasmon. With such a loss a zero counts only if its width is under a fifth of its energy, and this one's width is more than that energy. The lowest zero that is sharp, or has little loss, is the plasmon at 10.54 eV.", "For light polarised in the direction in which the crystal conducts best, the ε₂ of the transitions between bands is already over 1 at 0.3 eV, the lowest energy that is looked at, so no onset is given. A clear window, in which it stays under 1 just above the plasmon, is looked for only where the plasmon lies under 5 eV.", "At 633 nm, by axis, ε is −9.6 + 14i nearly perpendicular to the ab plane, −7.3 + 11i along b and −2.4 + 14i at 9° from a. Depending on the polarisation, the reflectance runs from 53 to 63%, a contrast of 10 points.", "The absorption of a small sphere of it in water has no strong, clear peak between 0.5 and 5 eV, but rises to 83 μm² per μm³ by 5 eV. The sphere's plasmon needs ε₁ near −3.5 and a small ε₂.", "From 0.66 eV to 1.73 eV, ε₁ is negative for one polarisation and positive for another, and that is the widest of several such stretches. But to count as hyperbolic it has to be larger in size than ε₂ in both, and no such range is 0.05 eV wide. Within that stretch it comes nearest at 1.36 eV, where ε is −15 + 13i along b and 10 + 21i at 32° from c."]}, "run_times": {"this_property": ["r²SCAN single point with independent-particle optics (10 atoms, 240 k-points, 174 bands, k·p interpolation between the k-points): 70 s on 16 vCPUs (AMD EPYC)."]}}